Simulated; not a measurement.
{"step": "acac* + NH3* → Hacac* + NH2*", "abbreviations": {"Hacac": "acetylacetone (enol), C5H8O2", "acac": "acetylacetonate, C5H7O2"}, "face": "Ni(111)", "about": "Part of a network of reactions for the thermal atomic layer deposition of Ni on itself. The slab was cut from the crystal at rev-vdW-DF2's lattice (a = 3.497 Å), and is 6.1 Å thick, with its lowest 50% of atoms held. It's a magnet in rev-vdW-DF2, with up to 0.7 μB on an atom, and the learned potentials that proposed its structures take no spin. In rev-vdW-DF2's tests of this slab with Cl, CO and an adatom, a finer k-mesh than the energies' moved an energy of adsorption by up to 0.01 eV (0.8%), a wider cell (where the site was the same) by 0.007 eV (0.4%), and more held layers by 0.01 eV (0.6%), where the percentages are of those energies' mean size. r²SCAN+rVV10 makes the clean slab a stronger magnet than rev-vdW-DF2 does (0.81 μB an atom against 0.65), and can stand apart on it: counted from CH₄ and H₂, it puts a C atom 0.48 eV higher, against at most 0.13 on the pure metals without spin.", "method": "Plane-wave PAW DFT in our DFT code. rev-vdW-DF2 made the structures and vibrations, from starts that learned potentials proposed, and r²SCAN+rVV10, optB88-vdW and RPBE are single points on those structures. optB88-vdW is close kin to rev-vdW-DF2, so their agreement shows little, and RPBE has no dispersion, so it binds large fragments too weakly. A star marks what is adsorbed. Each fragment is alone in its cell on a clean face, where a film that grows is crowded and rough. Energies are electronic, with no zero-point energy unless they say so. The slab is Ni64, with its lowest 32 atoms held, in a cell of 0.85 nm² by 22.5 Å, with a dipole correction. Its k-mesh is 2×2 shifted for structures and 3×3 shifted for energies, which are extrapolated from a Gaussian smearing of 0.2 eV. Each energy had a search for lower electronic states. rev-vdW-DF2's also tested for a magnet, and the other methods have spin only where it found one. Wavenumbers are with the slab held still, so by the reduced mass the stretch of a bond to one of its atoms is too low, by up to about half where that atom is much the lighter. Reactants and products are each at their lowest found, and apart, from runs that aren't among those timed here. Atoms count as bonded within 1.22 times the sum of their covalent radii plus 0.1 Å, and hollows of different stacking aren't told apart.", "search": "The learned potential PET-MAD began 18 scans and 40 guesses with the bonds half made, and refined the lowest, which it also tried at 24 other places. Another learned potential climbed from 32 copies of the lowest tops. DFT tried 4 of the lowest paths, and a lower one may exist. Moves between sites and conformers are taken to be faster than the step. One calculator jumped between all these structures, which is the likely cause of any warning on its trajectory's energy.", "known_errors": ["Against 15 barriers of small molecules on Ru, Rh, Ir and NiAl, derived from measurements (three are those of functionals that match molecular beams, one of them RPBE), the mean absolute error was 0.41 eV (46% of the mean size) in rev-vdW-DF2, 0.50 (55%) in r²SCAN+rVV10, 0.35 (39%) in optB88-vdW and 0.16 (18%) in RPBE. On average rev-vdW-DF2 put the 7 from the gas 0.56 eV (77%) too low, the 5 splittings on the surface 0.29 eV (31%) too low and the 3 recombinations 0.28 eV (22%) too high. In rev-vdW-DF2, 29 differences between them of over 0.2 eV (0.87 on average) were 58% off, and 86% had the right sign. So rev-vdW-DF2 missed our pass mark (0.2 eV and 25%, with differences under 50% off and 85% right in sign). RPBE met it. Trends between faces are barely tested. No measured case had a halogen, a precursor or a large ligand, or was on Mo or a silicide.", "A random 162 steps were searched again on PET-MAD alone, about three times as hard and from another seed. In rev-vdW-DF2 its top was over 0.1 eV lower (about 14% of a typical barrier) in 24, and that much higher in 11. Only 10 of the lower ones were converged saddles that lead to the products, and those were at most 0.5 eV lower.", "As a test of the program alone, VASP made r²SCAN+rVV10 single points on the same structures for 1099 steps of smaller fragments without spin. Its barriers differed from our DFT code's by a mean 0.004 eV (0.6% of their mean size), and by at most 0.03."], "outcome": "The top is a saddle that was converged on DFT's forces, with a negative curvature along its mode. DFT relaxations from its two sides gave the structures before and after it. Those could stop at 0.05 eV/Å, so either may be a shelf and no true minimum.", "top_above_the_reactants_eV": {"rev-vdW-DF2": 0.98, "r²SCAN+rVV10": 0.98, "optB88-vdW": 1.01, "RPBE": 1.08, "range": "0.10 eV, 10% of their mean size (0.03 eV without RPBE)"}, "reaction_energy_eV": {"rev-vdW-DF2": 0.49, "r²SCAN+rVV10": 0.65, "optB88-vdW": 0.51, "RPBE": 0.5, "range": "0.16 eV, 30% of their mean size (0.16 eV without RPBE)", "signs": "agree"}, "rates": {"about": "By transition-state theory, at kT/h over the highest in free energy of the top and the two sides, with no tunnelling, diffusion or count of equivalent paths. Where two fragments meet, a constant is per site, and is to be multiplied by both coverages. The adsorbate's atoms vibrate harmonically on a rigid slab, with imaginary modes and those under 50 cm⁻¹ raised to that, which understates the entropy of what is loosely bound.", "°C": [200, 300, 400], "forward": {"rev-vdW-DF2_zero_point_change_to_the_top_eV": -0.14, "rev-vdW-DF2_prefactor_over_the_top_at_300_°C_per_s": "1.0e+12", "log10_rate_constant_per_s": {"rev-vdW-DF2": [3.1, 4.7, 5.8], "r²SCAN+rVV10": [3.1, 4.6, 5.7], "optB88-vdW": [2.8, 4.4, 5.5], "RPBE": [2.0, 3.7, 5.0], "range": [1.1, 1.0, 0.8], "range_without_RPBE": [0.3, 0.3, 0.3]}}, "backward": {"rev-vdW-DF2_zero_point_change_to_the_top_eV": -0.12, "rev-vdW-DF2_prefactor_over_the_top_at_300_°C_per_s": "5.0e+12", "log10_rate_constant_per_s": {"rev-vdW-DF2": [8.7, 9.4, 9.9], "r²SCAN+rVV10": [10.4, 10.8, 11.1], "optB88-vdW": [8.6, 9.3, 9.8], "RPBE": [7.7, 8.6, 9.2], "range": [2.7, 2.2, 1.9], "range_without_RPBE": [1.8, 1.5, 1.3]}}}, "in_rev-vdW-DF2": {"apart": {"acac*": "C to 1 Ni (×2); O to 2 Ni (×2); C to 2 Ni", "NH3*": "N to 1 Ni", "Hacac*": "C to 1 Ni (×2); O to 2 Ni; C to 2 Ni", "NH2*": "N to 2 Ni"}, "along_the_path": {"before": {"eV_against_the_top_on_the_structures_mesh": -0.52, "parting_N15–H17_Å": 1.04, "forming_O14–H17_Å": 1.8, "bonded": "C to 1 Ni (×2); O to 1 Ni (×2); C to 2 Ni; N to 1 Ni"}, "top": {"eV_against_the_top_on_the_structures_mesh": 0.0, "parting_N15–H17_Å": 1.49, "forming_O14–H17_Å": 1.1, "bonded": "C to 1 Ni (×2); O to 1 Ni (×2); C to 3 Ni; N to 1 Ni"}, "after": {"eV_against_the_top_on_the_structures_mesh": -0.22, "parting_N15–H17_Å": 2.16, "forming_O14–H17_Å": 0.99, "bonded": "C to 1 Ni (×2); O to 1 Ni; C to 3 Ni; N to 2 Ni"}}, "at_the_top": {"bonds_to_the_slab_Å": {"C5–Ni(s)": [2.07], "O6–Ni(s)": [1.91], "C7–Ni(s)": [2.11, 2.28, 2.31], "C9–Ni(s)": [1.99], "O14–Ni(s)": [2.17], "N15–Ni(s)": [1.96]}, "own_bonds_Å": {"C1–C5": 1.51, "C5–O6": 1.32, "C5–C7": 1.48, "C7–C9": 1.46, "C9–C10": 1.51, "C9–O14": 1.39}, "bader_charge_e": -0.92, "bader_charges_e": {"C1": 0.02, "C5": 0.6, "O6": -1.05, "C7": -0.2, "C9": 0.43, "C10": 0.03, "O14": -1.08, "N15": -1.11}, "work_function_eV": {"clean": 5.33, "with_it": 4.16}, "d_band_centre_of_the_bonded_atoms_when_clean_eV": -1.46, "moment_of_the_cell_μB": {"clean": 41.45, "with_it": 40.32}, "largest_move_of_a_slab_atom_Å": 0.11, "wavenumbers_cm-1": "370i 83 88 104 140 148 164 178 216 230 238 272 288 349 399 404 435 474 522 537 568 653 671 737 834 911 963 977 983 999 1064 1107 1179 1202 1240 1290 1339 1345 1406 1410 1416 1417 1463 1492 1551 2693 2903 2912 2983 2992 3024 3062 3300 3395", "structure_Å": "C1 0.00 0.00 2.97; H2 1.09 -0.01 2.89; H3 -0.40 -1.01 2.78; H4 -0.28 0.28 4.01; C5 -0.65 0.99 2.04; O6 -1.97 0.89 1.94; C7 -0.06 2.31 1.74; H8 -0.84 3.11 1.91; C9 1.29 2.78 2.02; C10 1.47 3.95 2.96; H11 0.67 4.69 2.82; H12 2.43 4.45 2.82; H13 1.42 3.58 4.01; O14 2.28 1.81 2.12; N15 4.56 2.98 1.84; H16 4.76 3.84 2.36; H17 3.25 2.32 2.16; H18 5.26 2.29 2.13; Ni(s) -0.02 1.03 0.07; Ni(s) -2.48 1.04 0.10; Ni(s) -1.23 3.25 0.02; Ni(s) 1.26 3.22 0.08; Ni(s) 2.48 1.05 0.09; Ni(s) 3.79 3.23 0.05"}}, "run_times": ["a search for a fragment's poses with the learned potential PET-MAD (78 atoms): 692 s on 16 vCPUs (AMD EPYC).", "a search for a step's saddles with the learned potential PET-MAD (82 atoms): 1,871 s on 16 vCPUs (AMD EPYC).", "rev-vdW-DF2 search for a saddle and its ends in our DFT code, with the learned potential PET-MAD choosing the steps, 2 runs (82 atoms): 887 to 4,835 s each on 16 vCPUs (Intel Xeon).", "rev-vdW-DF2 relaxation of a slab in our DFT code (64 atoms): 78 s on 16 vCPUs (AMD EPYC).", "rev-vdW-DF2 single point on a slab in our DFT code, with a search for lower electronic states, 3 runs (64 to 82 atoms): 145 to 238 s each on 16 vCPUs (AMD EPYC, Intel Xeon).", "r²SCAN+rVV10 single point on a slab in our DFT code, with a search for lower electronic states, 2 runs (64 to 82 atoms): 526 to 550 s each on 16 vCPUs (AMD EPYC, Intel Xeon).", "optB88-vdW single point on a slab in our DFT code, with a search for lower electronic states, 2 runs (64 to 82 atoms): 158 to 376 s each on 16 vCPUs (AMD EPYC, Intel Xeon).", "RPBE single point on a slab in our DFT code, with a search for lower electronic states, 2 runs (64 to 82 atoms): 152 to 316 s each on 16 vCPUs (AMD EPYC, Intel Xeon).", "searches for saddles and their ends with a learned potential, and not DFT (82 atoms): 17 s on one shared H100.", "rev-vdW-DF2 force constants of an adsorbate by finite differences in our DFT code, 3 runs (82 atoms): 665 to 1,859 s each on 16 vCPUs (AMD EPYC)."]}